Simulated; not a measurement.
{"formula": "ZrNi4P2", "space_group": "P4_2/mnm", "property": "electron–phonon coupling and superconductivity", "method": {"name": "Harmonic phonons and their coupling to the electrons by linear response in r²SCAN, without spin–orbit coupling, and then the isotropic Eliashberg equations, with an assumed μ* of 0.13, the conventional value (arXiv:cond-mat/9604124), which we take at the phonons' root mean square energy", "program": "dft", "known_error": "In our tests on 39 superconductors it gave 0.3 to 5.5 times the measured transition temperature, and typically 1.3 times, on 20 its λ was typically 1.5 times the value inferred from experiment, and a few metals that hardly superconduct, or don't, got transitions of up to 12 K."}, "notes": ["The mesh of phonons stands for a supercell 12 Å wide. The electrons' smearing of 0.4 eV, with which the phonons were calculated, can hide a weak charge-density wave. For the sums over the Fermi surface, the phonons and their coupling were interpolated onto a much denser mesh.", "Spin fluctuations are left out, and if they are strong here they would lower the transition, or remove it.", "In our test, V and two compounds of Ni got three to five times their measured transitions, and other crystals that are rich in V, Cr or Ni may too.", "Our own script gets the gap at 0 K, which is Δ and not 2Δ, from the isotropic transition by Mitrović's fit, the coherence length from that gap, and the penetration depth from λ and the plasma energy, as means over directions for a crystal without defects."], "caution": "Some of these results are doubtful; see the notes after them.", "structure": {"cell": {"a": 6.895, "c": 3.546}, "sites": [["Zr", "2a", 0, 0, 0], ["Ni", "8i", 0.1656, 0.5843, 0], ["P", "4f", 0.2803, 0.2803, 0]], "relaxed_in": "r²SCAN", "starting_structure": "a calculated one from the Materials Project"}, "values": {"electron_phonon_coupling_lambda": 0.42, "lambda_by_the_element_that_moves": {"Zr": 0.08, "Ni": 0.26, "P": 0.08}, "three_lowest_branches_share_of_lambda_percent": 13, "most_strongly_coupled_share_of_the_zone_that_gives_half_of_lambda_percent": 48, "superconducting_temperature_K": 0.56, "superconducting_temperature_at_other_mu_star_K": {"0.10": 1.2, "0.16": 0.2}, "superconducting_temperature_anisotropic_K": 0.91, "superconducting_temperature_by_mcmillans_formula_K": 0.64, "superconducting_temperature_by_allen_and_dynes_formula_K": 0.65, "superconducting_gap_meV": 0.086, "london_penetration_depth_nm": 70, "coherence_length_nm": 420, "sommerfeld_coefficient_with_phonon_enhancement_mJ_per_K2_per_mol_of_formula_units": 21, "states_of_both_spins_at_fermi_level_per_eV_per_atom": 0.88, "plasma_energy_eV": 3.4, "root_mean_square_fermi_speed_1e6_m_per_s": 0.24, "coupling_weighted_logarithmic_mean_phonon_energy_meV": 22, "coupling_weighted_root_mean_square_phonon_energy_meV": 26, "lambda_times_mean_square_phonon_energy_meV2": 270, "phonon_energy_below_which_half_of_lambda_lies_meV": 21, "highest_phonon_energy_meV": 51}, "ground_state": {"method": "r²SCAN", "program": "dft", "energy_above_hull_meV_per_atom": 0, "magnetic_order": "none"}, "notes_on_the_results": {"notes": ["The density of states is averaged over much less than 0.1 eV, and a mean over that range differs from it.", "The anisotropic transition temperature is from equations that let the gap vary over the Fermi surface, and follow the density of states away from the Fermi level. At a quarter of that temperature, the middle 90% of the states at the Fermi level have gaps of 0.061 to 0.176 meV, a spread of 93% of their mean. With a transition under 1 K, that spread is unsure, and isn't among the values.", "With an eighth of the points on the mesh for the Fermi surface, λ comes out within 1%, and the transition within 0.1 K. The full mesh's density of states is within 3% of the converged one. The phonons' own mesh wasn't refined. At q = (0.5, 0, 0) and q = (0.5, 0, 0.5) in the reciprocal axes of the cell that is given, where a distortion would double the primitive cell, the phonons are merely interpolated, so an instability there could be missed."]}, "run_times": {"this_property": ["r²SCAN single point, 2 runs (14 atoms): 8 s (72 k-points) and 24 s (504 k-points) on 4 vCPUs (AMD EPYC).", "r²SCAN relaxation (14 atoms, 216 k-points, 3 steps): 7 s on 16 vCPUs (AMD EPYC).", "r²SCAN DFPT electron–phonon coupling with its ground state, Boltzmann resistivity and Eliashberg equations (14 atoms, 216 k-points, 8-point q-mesh, 4,096-point fine k- and q-mesh): 69 min on 60 vCPUs (Intel Xeon).", "Together these used 69 vCPU-hours."]}}